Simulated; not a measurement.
{"formula": "Ca3AlSi3", "space_group": "C2/m", "property": "Bader charges", "method": {"name": "r²SCAN, with Bader's analysis of the density", "program": "our DFT code", "known_error": "In our tests on over 100 crystals, our DFT code's and VASP's mean charges of an element differed by 0.01 e in the median, and by about 0.3 e at most, in perchlorates, where our DFT code's match a calculation with all the electrons."}, "notes": ["Sites are numbered by element in the order of the structure's list, and are given only where an element's atoms differ by 0.05 e or more.", "A Bader charge is not an oxidation state: in a salt it's usually smaller, and in an alloy it also counts how the atoms share the space.", "Our own script averages the atoms' charges, and gives any maximum of the density on a bond between two like atoms of a non-metal or metalloid to those atoms.", "Electrons between the atoms, as in an electride, count as an atom's unless the density has a maximum there."], "values": {"mean_charges_e": {"Ca": 1.33, "Al": 1.4, "Si": -1.8}, "charges_of_unlike_sites_e": {"Si1": -2.24, "Si2": -1.33, "Si3": -1.82}, "mean_basin_volumes_Å3": {"Ca": 14.9, "Al": 11.5, "Si": 34.1}}, "structure": {"cell": {"a": 11.026, "b": 4.422, "c": 13.807, "beta": 109.73}, "sites": [["Ca", "4i", 0.0169, 0, 0.38], ["Ca", "4i", 0.1066, 0, 0.9242], ["Ca", "4i", 0.2324, 0, 0.2239], ["Al", "4i", 0.2764, 0, 0.6016], ["Si", "4i", 0.3471, 0, 0.4468], ["Si", "4i", 0.4023, 0, 0.9245], ["Si", "4i", 0.4714, 0, 0.774]], "relaxed_in": "r²SCAN", "starting_structure": "a calculated one from the Alexandria database"}, "ground_state": {"method": "r²SCAN", "program": "our DFT code", "energy_above_hull_meV_per_atom": 31, "magnetic_order": "none"}, "run_times": {"this_property": ["Our DFT code, r²SCAN single point with Bader charges (14 atoms, 288 k-points): 12 s on 16 vCPUs (AMD EPYC)."]}}